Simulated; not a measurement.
{"material": "amorphous SiO₂/largely crystalline HfO₂ with an oxide layer of 50% Gd and 50% Sm", "family": "dipole layers between amorphous silica and largely crystalline hafnia", "design": {"dopant": "Sm", "codopant": "Gd", "share": 50}, "added_cations_1e14_per_cm2": {"Gd": 3.63, "Sm": 3.63}, "method": "Learned potentials made this structure. NEP89 quenched the two films, and PET-MAD relaxed them, and then, with every mass set to 25 u, melted the middle of the stack at 5000 K, held it at 3200 K for 4.5 ps, cooled it to 1400 K in 9 ps and then to 100 K, and relaxed it. r²SCAN in VASP at 420 eV (PAW, Γ point, dipole correction) then relaxed it for up to 12 steps, towards 0.12 eV/Å. Atoms tagged 0 stayed where the potentials put them, and those tagged 2 moved as one body. A threshold shift is the vacuum step of a blank, which is the same stack with a layer of HfO₂, less this stack's. The learned potential is poor for open 4f shells, so it melted Y in place of Gd, and only the DFT relaxation tells the two apart. There Gd is trivalent, with its 4f electrons held in the core, so their levels are left out of the gap. The learned potential is poor for open 4f shells, so it melted Y in place of Sm, and only the DFT relaxation tells the two apart. There Sm is trivalent, with its 4f electrons held in the core, so their levels are left out of the gap. Our DFT code has no PAW file of Eu, Gd or Yb with 4f in the core, so VASP calculated these cells. The undoped ones are our DFT code's.", "check_against_measurements": "This method missed its check: for six elements, differences between mean shifts were 0.32 V off, where 0.25 was allowed and predicting no change gives 0.44. That supports a large change's direction, and not its size. The other quantities are unchecked. Measured with Gd alone, in other stacks: about −0.35 V from a cap of unknown dose, though +0.11 V without the gate's silicon overlayer (Caraveo-Frescas et al., Applied Physics Letters, 2012). No measured shift was compared for Sm.", "limits": "There is no silicon channel, gate metal or fixed charge, and the layer was put at the interface by hand. The potentials have no explicit long-range electrostatics. PET-MAD's energies favour large dipoles more than r²SCAN's do, so it probably exaggerates differences between layers. The slab's free faces can set its gap. The melt's height is fixed by an assumed volume for each oxide, which the added thickness mostly repeats.", "note": "This is one small glass. Its step scatters from glass to glass by 0.6 to 1.2 V, depending on the layer, so only the mean of many is a prediction. A state's shares are of its weight inside VASP's PAW spheres, and another division would give other shares.", "caution": "Some of these results are doubtful; see the notes after them.", "zero_of_the_shifts": "The blank only adds HfO₂ to HfO₂, which should shift nothing, yet its vacuum step lies 0.26 ± 0.05 V from that of the stack with no layer, for an unknown cause. So the zero of these shifts is unsure by about that much, and those from the blank were mostly more negative than the measured ones.", "threshold_shift_of_all_cells_V": {"mean": -0.564, "standard_error": 0.083, "cells": 127, "mean_from_the_stack_with_no_layer": -0.296}, "r2SCAN": {"vacuum_step_hafnia_less_silica_eV": -0.495, "slab_gap_eV": 4.13, "highest_filled_state_shares": {"Si": 0.0, "O": 0.93, "Hf": 0.06, "Gd": 0.0, "Sm": 0.0}, "lowest_empty_state_shares": {"Si": 0.15, "O": 0.38, "Hf": 0.11, "Gd": 0.22, "Sm": 0.13}, "threshold_shift_V": -0.923, "largest_force_left_eV_per_angstrom": 0.218, "dopants": {"Gd": {"effective_coordination_number": 5.01, "oxygen_bond_angstrom": 2.266, "share_of_its_oxygens_on_Si": 0.5, "share_of_its_oxygens_on_Hf": 0.5}, "Sm": {"effective_coordination_number": 5.69, "oxygen_bond_angstrom": 2.362, "share_of_its_oxygens_on_Si": 0.58, "share_of_its_oxygens_on_Hf": 0.38}}, "Si_O_Si_bridges": 40, "oxygens_on_one_Si": 16, "O_O_bonds": 0}, "structure_from_the_learned_potentials": {"cell_angstrom": [10.5, 10.5, 29.0], "elements": "Si O O Si Si Si Si O O Si Si O Si O O O O O O Si O O Si O O O O Si O Si O Si O O O O O O Si O O O Si O Si O Si Si O Si O Si Si O O Si O O O O O O O Si O Si O O O O O O O O O Hf Hf Hf O O O Hf O Hf O Hf O Hf Hf Hf O O O Hf O O Hf Hf O O Hf Hf O O O Hf O O Hf O O Hf O O O O O Hf Hf O O Hf O O Hf O O Hf Hf O O O O O O O O O O O Hf O O O O O O O O Gd Gd Sm Sm O O Gd O O Sm Gd O Sm O O", "tags": "00011000001101010111011001100101111101110100111110001101111001001010101012121222221222212211211211212121112211121121212211221222211121121121112211111111111111111111", "positions_angstrom": [[0.76, 0.581, 5.818], [4.452, 4.374, 7.983], [8.65, 3.185, 6.706], [1.891, 2.721, 15.771], [9.266, 4.85, 10.449], [4.683, 7.5, 6.517], [5.706, 1.906, 5.91], [0.191, 9.733, 6.524], [2.17, 0.05, 5.165], [8.631, 1.666, 6.117], [6.83, 6.737, 10.612], [5.318, 7.07, 10.046], [9.533, 9.768, 7.667], [9.042, 1.828, 14.897], [4.379, 6.017, 5.904], [7.67, 5.313, 10.892], [1.183, 1.844, 6.743], [1.82, 0.204, 10.113], [10.313, 6.118, 10.63], [2.533, 2.356, 13.03], [5.341, 3.475, 5.645], [5.535, 9.675, 8.828], [4.135, 3.939, 12.08], [3.704, 10.429, 7.42], [3.813, 7.754, 7.873], [1.908, 6.703, 11.899], [9.7, 3.915, 11.667], [9.352, 4.511, 7.31], [2.787, 3.875, 6.007], [9.49, 3.298, 15.436], [4.206, 8.718, 5.526], [2.379, 5.495, 16.973], [10.015, 10.011, 9.192], [0.634, 3.486, 15.051], [2.575, 4.051, 12.804], [8.068, 9.86, 12.849], [7.197, 1.58, 5.367], [6.954, 7.455, 12.097], [3.194, 4.418, 9.097], [5.312, 4.686, 12.812], [8.646, 0.603, 7.36], [3.951, 4.089, 10.491], [1.56, 3.396, 6.954], [2.054, 3.38, 8.499], [4.622, 8.346, 9.225], [2.787, 4.003, 16.283], [1.359, 6.665, 10.375], [3.275, 10.477, 10.778], [1.191, 8.099, 9.663], [7.62, 7.162, 7.666], [9.89, 1.242, 5.124], [4.726, 0.668, 8.45], [7.254, 8.6, 13.35], [3.3, 10.396, 12.401], [8.622, 8.436, 7.662], [0.676, 9.55, 10.197], [7.599, 7.095, 9.264], [4.177, 1.083, 9.91], [2.901, 2.082, 14.624], [9.582, 4.357, 8.906], [0.354, 4.46, 6.675], [0.326, 9.456, 11.769], [4.675, 0.869, 5.19], [4.265, 4.461, 6.359], [1.125, 1.801, 12.654], [3.661, 10.243, 5.795], [2.308, 5.757, 9.403], [8.454, 5.859, 7.081], [8.96, 4.509, 14.489], [5.608, 1.663, 7.527], [5.867, 1.77, 15.557], [6.298, 7.531, 6.778], [8.541, 9.261, 16.453], [6.499, 1.517, 23.874], [0.409, 6.918, 14.168], [5.06, 1.516, 22.348], [3.03, 9.907, 19.798], [10.316, 5.012, 22.344], [6.173, 10.265, 22.061], [8.943, 5.01, 23.812], [3.647, 6.772, 21.868], [10.311, 1.516, 22.345], [5.014, 8.84, 20.165], [5.058, 8.517, 22.353], [3.645, 10.269, 21.865], [7.646, 10.264, 23.446], [8.905, 3.256, 21.86], [1.207, 6.352, 19.539], [7.649, 6.764, 23.446], [7.649, 3.261, 23.444], [8.088, 8.922, 19.638], [9.218, 3.309, 17.045], [3.687, 8.521, 23.826], [9.403, 3.4, 19.17], [4.63, 7.677, 17.475], [8.899, 6.766, 21.861], [9.818, 9.091, 18.402], [2.895, 8.556, 16.779], [1.247, 8.516, 23.873], [4.968, 4.896, 20.264], [2.396, 6.766, 23.45], [6.224, 3.204, 19.717], [6.182, 3.264, 22.052], [1.057, 9.906, 19.347], [6.387, 10.036, 17.76], [3.021, 3.563, 19.711], [0.932, 3.264, 22.053], [6.504, 5.012, 23.873], [6.571, 10.214, 19.649], [6.268, 5.447, 15.755], [2.166, 5.064, 20.624], [2.398, 3.264, 23.447], [8.905, 7.125, 17.791], [6.519, 6.844, 18.95], [0.925, 6.766, 22.06], [9.7, 0.53, 17.911], [0.923, 10.267, 22.059], [4.563, 6.826, 19.335], [2.394, 10.267, 23.45], [8.939, 8.516, 23.816], [4.809, 3.183, 18.334], [9.939, 8.123, 15.454], [3.689, 1.516, 23.822], [3.654, 3.262, 21.864], [0.967, 1.302, 18.648], [6.174, 6.767, 22.062], [1.252, 5.013, 23.873], [10.31, 8.517, 22.346], [5.065, 5.013, 22.349], [2.668, 7.823, 19.356], [0.196, 9.587, 14.426], [7.726, 4.571, 19.486], [8.895, 10.267, 21.859], [10.018, 5.18, 20.093], [10.302, 7.788, 19.992], [6.499, 8.515, 23.876], [1.189, 3.357, 18.768], [2.753, 6.627, 15.933], [1.246, 1.519, 23.874], [5.441, 1.391, 20.31], [8.4, 6.644, 19.684], [1.531, 1.548, 16.721], [3.692, 5.015, 23.818], [8.939, 1.511, 23.818], [2.675, 1.483, 19.83], [0.935, 5.753, 17.62], [3.415, 10.116, 17.92], [0.769, 8.499, 16.972], [3.142, 9.333, 14.998], [5.129, 3.673, 16.255], [1.801, 8.536, 13.24], [9.831, 0.559, 13.138], [0.498, 5.069, 13.071], [4.08, 2.296, 12.412], [3.658, 8.941, 10.374], [7.841, 0.945, 16.741], [8.023, 7.543, 14.411], [7.601, 1.964, 18.887], [4.64, 0.277, 14.313], [7.127, 5.5, 13.826], [10.151, 1.832, 20.162], [6.782, 7.738, 16.896], [5.907, 9.04, 14.118], [3.346, 5.392, 18.307]]}, "structure_after_r2SCAN": {"cell_angstrom": [10.5, 10.5, 29.0], "elements": "Si O O Si Si Si Si O O Si Si O Si O O O O O O Si O O Si O O O O Si O Si O Si O O O O O O Si O O O Si O Si O Si Si O Si O Si Si O O Si O O O O O O O Si O Si O O O O O O O O O Hf Hf Hf O O O Hf O Hf O Hf O Hf Hf Hf O O O Hf O O Hf Hf O O Hf Hf O O O Hf O O Hf O O Hf O O O O O Hf Hf O O Hf O O Hf O O Hf Hf O O O O O O O O O O O Hf O O O O O O O O Gd Gd Sm Sm O O Gd O O Sm Gd O Sm O O", "tags": "00011000001101010111011001100101111101110100111110001101111001001010101012121222221222212211211211212121112211121121212211221222211121121121112211111111111111111111", "positions_angstrom": [[0.76, 0.581, 5.818], [4.452, 4.374, 7.983], [8.65, 3.185, 6.706], [1.721, 2.531, 15.549], [9.198, 4.768, 10.446], [4.683, 7.5, 6.517], [5.706, 1.906, 5.91], [0.191, 9.733, 6.524], [2.17, 0.05, 5.165], [8.631, 1.666, 6.117], [6.757, 6.693, 10.558], [5.261, 7.015, 9.968], [9.533, 9.768, 7.667], [8.762, 1.809, 14.69], [4.379, 6.017, 5.904], [7.608, 5.284, 10.845], [1.183, 1.844, 6.743], [1.798, 0.093, 9.918], [10.321, 5.976, 10.688], [2.544, 2.086, 12.793], [5.341, 3.475, 5.645], [5.512, 9.674, 8.853], [4.089, 3.883, 12.055], [3.704, 10.429, 7.42], [3.813, 7.754, 7.873], [1.943, 6.653, 11.826], [9.524, 3.758, 11.626], [9.352, 4.511, 7.31], [2.787, 3.875, 6.007], [9.322, 3.217, 15.268], [4.206, 8.718, 5.526], [2.198, 5.374, 16.727], [9.958, 10.002, 9.189], [0.447, 3.248, 14.831], [2.535, 3.86, 12.699], [7.831, 9.844, 12.699], [7.197, 1.58, 5.367], [6.816, 7.419, 12.016], [3.2, 4.406, 9.089], [5.198, 4.71, 12.799], [8.646, 0.603, 7.36], [3.958, 4.063, 10.46], [1.56, 3.396, 6.954], [2.054, 3.38, 8.499], [4.589, 8.342, 9.238], [2.546, 3.872, 16.02], [1.336, 6.592, 10.339], [3.199, 10.496, 10.702], [1.103, 8.0, 9.581], [7.62, 7.162, 7.666], [9.89, 1.242, 5.124], [4.726, 0.668, 8.45], [7.128, 8.542, 13.256], [3.097, 10.606, 12.326], [8.622, 8.436, 7.662], [0.644, 9.468, 10.113], [7.574, 7.099, 9.256], [4.124, 1.1, 9.876], [2.735, 1.875, 14.434], [9.582, 4.357, 8.906], [0.354, 4.46, 6.675], [0.278, 9.391, 11.662], [4.675, 0.869, 5.19], [4.265, 4.461, 6.359], [1.073, 1.767, 12.333], [3.661, 10.243, 5.795], [2.3, 5.738, 9.343], [8.454, 5.859, 7.081], [8.897, 4.499, 14.387], [5.608, 1.663, 7.527], [5.732, 1.856, 15.431], [6.298, 7.531, 6.778], [8.38, 9.214, 16.302], [6.228, 1.418, 23.602], [0.251, 6.949, 13.996], [4.79, 1.417, 22.076], [2.768, 9.814, 19.562], [10.045, 4.912, 22.072], [5.902, 10.166, 21.789], [8.672, 4.911, 23.54], [3.376, 6.672, 21.597], [10.04, 1.417, 22.073], [4.74, 8.724, 19.912], [4.787, 8.418, 22.082], [3.374, 10.17, 21.594], [7.375, 10.166, 23.174], [8.634, 3.157, 21.589], [0.899, 6.314, 19.33], [7.378, 6.665, 23.174], [7.378, 3.162, 23.172], [7.791, 8.857, 19.34], [9.051, 3.227, 16.865], [3.416, 8.422, 23.554], [9.145, 3.305, 18.976], [4.379, 7.563, 17.256], [8.628, 6.667, 21.589], [9.57, 9.025, 18.208], [2.667, 8.426, 16.634], [0.976, 8.417, 23.601], [4.733, 4.782, 20.015], [2.125, 6.667, 23.178], [5.998, 3.118, 19.512], [5.911, 3.165, 21.781], [0.829, 9.813, 19.111], [6.104, 10.026, 17.495], [2.8, 3.451, 19.441], [0.661, 3.165, 21.781], [6.233, 4.913, 23.602], [6.238, 10.078, 19.392], [6.191, 5.454, 15.616], [1.992, 5.027, 20.254], [2.127, 3.165, 23.175], [8.72, 7.023, 17.641], [6.25, 6.736, 18.762], [0.654, 6.667, 21.788], [9.493, 0.468, 17.733], [0.652, 10.168, 21.788], [4.299, 6.681, 19.096], [2.123, 10.168, 23.178], [8.668, 8.417, 23.544], [4.595, 3.034, 18.139], [9.775, 8.18, 15.239], [3.418, 1.417, 23.55], [3.383, 3.163, 21.593], [0.734, 1.219, 18.442], [5.903, 6.668, 21.79], [0.981, 4.914, 23.601], [10.039, 8.418, 22.074], [4.794, 4.914, 22.077], [2.419, 7.703, 19.05], [0.036, 9.652, 14.258], [7.483, 4.503, 19.255], [8.624, 10.168, 21.587], [9.782, 5.09, 19.87], [10.028, 7.769, 19.825], [6.228, 8.416, 23.604], [0.981, 3.245, 18.526], [2.533, 6.506, 15.663], [0.975, 1.42, 23.603], [5.227, 1.288, 20.058], [8.114, 6.548, 19.462], [1.363, 1.39, 16.537], [3.422, 4.916, 23.546], [8.668, 1.412, 23.547], [2.46, 1.374, 19.59], [0.79, 5.655, 17.435], [3.206, 10.005, 17.707], [0.55, 8.41, 16.794], [3.01, 9.238, 14.883], [4.908, 3.745, 16.093], [1.711, 8.485, 13.179], [9.66, 0.647, 12.862], [0.473, 4.967, 13.012], [4.179, 2.25, 12.36], [3.672, 8.946, 10.438], [7.644, 0.934, 16.582], [7.979, 7.504, 14.24], [7.421, 1.963, 18.674], [4.596, 0.239, 14.322], [7.075, 5.458, 13.683], [9.928, 1.751, 19.948], [6.568, 7.658, 16.632], [5.831, 8.87, 14.159], [3.299, 5.221, 17.935]]}, "notes_on_the_results": {"known_limit": "Where our DFT code holds a lanthanide's 4f shell in the core, it uses pslibrary's PAW files with an added f projector. That projector was set by agreement with VASP, so a repeat in VASP isn't wholly independent. "}, "run_times": ["melt and quench of 2 cells with the learned potential PET-MAD, 64 runs (164 atoms): 3,923 to 6,856 s each on 4 vCPUs (AMD EPYC).", "r²SCAN relaxation in VASP, 127 runs (164 atoms): 1,276 to 7,498 s each on 16 vCPUs (AMD EPYC, Intel Xeon).", "HSE06 single point in VASP, 4 runs (164 atoms): 1,474 to 2,266 s each on 16 vCPUs (AMD EPYC)."]}